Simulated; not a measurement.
{"formula": "RhCu6", "space_group": "R-3m", "property": "plasma frequency and Fermi velocity", "method": {"name": "r²SCAN", "program": "The DFT code and BoltzTraP2 26.3.1", "known_error": "In our tests on 28 metals, its plasma frequencies missed the measured ones by 13% in the median and were mostly too high, most of all in the magnets Fe and FeSn, at 1.7 and 2.6 times the measured."}, "notes": ["BoltzTraP2 interpolated the bands from 786 irreducible k-points. The sums over the Fermi surface are at 300 K, without spin–orbit coupling. The plasma frequency is Drude's, unscreened. All electrons are taken to have one mean free path λ, which isn't calculated. Correlations that make electrons heavier are left out."], "values": {"plasma_frequency_eV": 4.76, "rms_fermi_velocity_1e5_m_per_s": 5.8, "resistivity_times_mean_free_path_1e-16_ohm_m2": 13.1, "lowest_plasma_frequency_eV": 3.92, "highest_plasma_frequency_eV": 5.13, "resistivity_times_mean_free_path_along_best_axis_1e-16_ohm_m2": 11.4, "resistivity_times_mean_free_path_along_worst_axis_1e-16_ohm_m2": 19.0}, "structure": {"cell": {"a": 4.064, "c": 17.449}, "sites": [["Rh", "3a", 0, 0, 0], ["Cu", "6c", 0, 0, 0.1441], ["Cu", "6c", 0, 0, 0.2815], ["Cu", "6c", 0, 0, 0.4269]], "relaxed_in": "r²SCAN", "starting_structure": "a calculated one from the Alexandria database"}, "ground_state": {"method": "r²SCAN", "program": "dft", "energy_above_hull_meV_per_atom": 38, "magnetic_order": "none"}, "notes_on_the_results": {"notes": ["The plasma frequency is 5.13 eV in the ab plane and 3.92 along c, with a root mean square of 4.76. On their own k-mesh, these sums have 0.31 states per eV and atom at the Fermi level.", "The resistivity times λ is 11.4 × 10⁻¹⁶ Ω m² in the ab plane and 19.0 along c, with a harmonic mean of 13.1."]}, "run_times": {"this_property": ["r²SCAN single point with band energies, 2 runs (7 atoms, 675 k-points): 14 s (bands at 133 k-points) and 22 s (bands at 264 k-points) on 4 vCPUs (AMD EPYC).", "r²SCAN single point with band energies, 3 runs (7 atoms, 675 k-points): from 10 s (bands at 320 k-points) to 16 s (bands at 786 k-points) on 16 vCPUs (AMD EPYC), summing to 36 s.", "BoltzTraP2, band interpolation and Boltzmann transport, 3 runs (7 atoms, 5 bands): from 8 s (264 irreducible k-points) to 11 s (786 irreducible k-points) on 4 vCPUs (AMD EPYC), summing to 30 s.", "Together these used 14 vCPU-minutes."]}}